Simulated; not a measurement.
{"formula": "MgZrRhAl", "space_group": "F-43m", "property": "electronic permittivity and Born charges", "method": {"name": "HSE06 perturbation theory, with the ions held, on the structure from r²SCAN", "program": "dft", "known_error": "In our tests of HSE06 on 19 crystals without moments, the electronic permittivity was typically 2% from the measured one, and at worst 35% too low."}, "notes": ["The indices and the reflectance, at normal incidence, hold well below the gap and above the vibrations, and the polarisability is by Clausius and Mossotti's relation.", "The structure's stability wasn't tested in HSE06.", "The remaining notes are on the crystal's structure and ground state.", "In an intermetallic compound, boride, carbide or silicide of a transition metal, the gap in r²SCAN can be too wide as well as too narrow."], "caution": "Some of these results are doubtful; see the notes after them.", "values": {"electronic_permittivity": 19.3, "refractive_index": 4.4, "principal_refractive_indices": [4.398, 4.398, 4.398], "birefringence": 0.0, "reflectance_below_the_gap": 0.396, "electronic_polarisability_Å3_per_formula_unit": 13.6, "electronic_permittivity_tensor": [[19.3, 0, 0], [0, 19.3, 0], [0, 0, 19.3]], "born_charges_e": [{"site": "Mg", "mean": 2.43}, {"site": "Zr", "mean": 2.04}, {"site": "Rh", "mean": -5.89}, {"site": "Al", "mean": 1.42}]}, "structure": {"cell": {"a": 6.43}, "sites": [["Mg", "4a", 0, 0, 0], ["Zr", "4c", 0.25, 0.25, 0.25], ["Rh", "4b", 0.5, 0.5, 0.5], ["Al", "4d", 0.75, 0.75, 0.75]], "relaxed_in": "r²SCAN", "starting_structure": "a calculated one from the Open Quantum Materials Database"}, "ground_state": {"method": "r²SCAN", "program": "dft", "energy_above_hull_meV_per_atom": 53, "magnetic_order": "none"}, "notes_on_the_results": {"notes": ["Where the gap without exact exchange is narrow or closed, as it is here, HSE06's electronic permittivity can be far off."]}, "run_times": {"this_property": ["HSE06 single point (4 atoms, 5×5×5 k-mesh): 5 s on 16 vCPUs (Intel Xeon).", "HSE06 DFPT permittivity and Born charges with their ground state (4 atoms, 5×5×5 k-mesh, further k-points of its own for the field's response): 37 s on 16 vCPUs (Intel Xeon).", "Together these used 11 vCPU-minutes."]}}